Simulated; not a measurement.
{"material": "amorphous Al₀.₇Sc₀.₃O₁.₂₉N₀.₁₄ on GaN", "family": "amorphous insulators on GaN and silicon carbide", "design": {"channel": "GaN", "host": "Al", "guest": "Sc", "share": 0.3, "nitrogen": 0.1}, "what": "one periodic stack of amorphous Al₀.₇Sc₀.₃O₁.₂₉N₀.₁₄ and GaN(0001), with two interfaces", "formula": "Al35Ga120Sc15H18N128O72", "method": "Quenched from the melt with the learned potential PET-MAD, and partly relaxed in r²SCAN with the channel's inner planes held. The barriers use this stack's line-up, HSE06 edges for the channel, and dielectric-dependent PBE0 edges for the vibrating glass. The channel is two mirrored halves, whose backs are capped with hydrogen and face each other across a gap.", "check_against_measurements": {"summary": "Barriers for holes were compared with 18 photoemission values from three groups, mostly of simple oxides on GaN. A change of insulator within one group's values was 0.63 eV off, against 1.03 eV for predicting no change, but among the metal oxides alone it was hardly better than predicting no change. Barriers for electrons failed the same check (1.6 eV off, no better than no change), and oxynitrides, the interface's own dipole and the other properties are unchecked.", "properties": {"barrier for holes": {"bar": "missed, with an error in a change of 0.63 eV, where 0.5 was allowed and predicting no change gives 1.03", "least_change_taken_as_resolved": "0.65 eV"}}, "failed": {"barrier for electrons": "an error in a change of 1.63 eV, against a bar of 0.50 and 1.60 for predicting no change"}}, "known_limit": "Against 12 measured cases on GaN and SiC, ten of this method's conduction edges were within about 0.8 eV, as often high as low. MgO's was about 3 eV too low, and that of an oxide of Al and Ti 1.5 eV too high. So a change in the barrier for electrons between insulators was no better than predicting none.", "caveats": ["By our own rule, a cell is partly crystallised if its cations' strongest Bragg peak is over half a perfect crystal's. Glassy ones have 0.15 to 0.4 of it, and some lie between.", "The hybrid's gaps of these glasses can miss those of real films by about 2 eV either way. Silica's is 9.9 eV against a measured 8.9 (Afanas'ev and Stesmans, 2000), and MgO's barriers on GaN are 2.3 eV for holes and 0.1 for electrons, against a measured 1.2 and 2.8 (Supardan and colleagues, 2019)."], "against_photoemission": "This very pair wasn't compared. In the check's Al₂O₃ on GaN, the insulator's conduction edge over the channel's valence edge is 0.13 eV above the median of 3 series of measurements (whose values span 0.8 eV), and the barrier for holes is within 0.1 eV of the median of 2 series of measurements (whose values span 0.8 eV). Nitrogen moves the valence edge, and this design may miss by another amount.", "quench_ps": 13.8, "partly_crystallised": false, "strongest_bragg_peak_of_the_cations": 0.174, "barriers_ev": {"electrons": 2.196, "holes": 0.622}, "r2scan_gap_at_one_k_point_ev": 1.544, "largest_force_left_ev_angstrom": 0.103, "structure_from_learned_potential": {"lattice_angstrom": [[9.567, 5.524, 0.0], [-9.567, 5.524, 0.0], [0.0, 0.0, 45.69]], "sites_fractional": [["Ga", 0.0097, 0.5025, 0.6137], ["Ga", 0.1707, 0.8331, 0.6134], ["Ga", 0.0123, 0.0067, 0.6144], ["Ga", 0.1779, 0.3384, 0.6121], ["Ga", 0.3443, 0.6736, 0.6147], ["Ga", 0.3381, 0.171, 0.613], ["Ga", 0.5132, 0.5089, 0.6135], ["Ga", 0.6721, 0.8375, 0.6114], ["Ga", 0.5028, 0.002, 0.615], ["Ga", 0.6716, 0.3376, 0.6185], ["Ga", 0.8416, 0.6763, 0.6149], ["Ga", 0.8372, 0.1645, 0.6136], ["N", 0.1746, 0.6687, 0.5997], ["N", 0.3367, 0.0017, 0.6003], ["N", 0.1739, 0.1715, 0.5984], ["N", 0.344, 0.5075, 0.5996], ["N", 0.5051, 0.8395, 0.599], ["N", 0.5091, 0.3387, 0.601], ["N", 0.6765, 0.6721, 0.5989], ["N", 0.8423, 0.0027, 0.5994], ["N", 0.6713, 0.1718, 0.6019], ["N", 0.839, 0.5037, 0.603], ["N", 0.0072, 0.8375, 0.5996], ["N", 0.0053, 0.3334, 0.6002], ["Ga", 0.168, 0.667, 0.5572], ["Ga", 0.3337, 0.9999, 0.5574], ["Ga", 0.1671, 0.1667, 0.5565], ["Ga", 0.335, 0.5016, 0.5571], ["Ga", 0.4999, 0.834, 0.5569], ["Ga", 0.5017, 0.3343, 0.5578], ["Ga", 0.668, 0.6671, 0.5567], ["Ga", 0.835, 0.0005, 0.557], ["Ga", 0.6669, 0.1676, 0.5582], ["Ga", 0.8333, 0.5001, 0.5585], ["Ga", 0.0006, 0.8339, 0.5572], ["Ga", 0.0006, 0.3331, 0.5572], ["N", 0.0, 0.5, 0.5432], ["N", 0.1667, 0.8333, 0.5432], ["N", 0.0, 0.0, 0.5432], ["N", 0.1667, 0.3333, 0.5432], ["N", 0.3333, 0.6667, 0.5432], ["N", 0.3333, 0.1667, 0.5432], ["N", 0.5, 0.5, 0.5432], ["N", 0.6667, 0.8333, 0.5432], ["N", 0.5, 0.0, 0.5432], ["N", 0.6667, 0.3333, 0.5432], ["N", 0.8333, 0.6667, 0.5432], ["N", 0.8333, 0.1667, 0.5432], ["Ga", 0.0, 0.5, 0.5004], ["Ga", 0.1667, 0.8333, 0.5004], ["Ga", 0.0, 0.0, 0.5004], ["Ga", 0.1667, 0.3333, 0.5004], ["Ga", 0.3333, 0.6667, 0.5004], ["Ga", 0.3333, 0.1667, 0.5004], ["Ga", 0.5, 0.5, 0.5004], ["Ga", 0.6667, 0.8333, 0.5004], ["Ga", 0.5, 0.0, 0.5004], ["Ga", 0.6667, 0.3333, 0.5004], ["Ga", 0.8333, 0.6667, 0.5004], ["Ga", 0.8333, 0.1667, 0.5004], ["N", 0.1667, 0.6667, 0.4864], ["N", 0.3333, 1.0, 0.4864], ["N", 0.1667, 0.1667, 0.4864], ["N", 0.3333, 0.5, 0.4864], ["N", 0.5, 0.8333, 0.4864], ["N", 0.5, 0.3333, 0.4864], ["N", 0.6667, 0.6667, 0.4864], ["N", 0.8333, 1.0, 0.4864], ["N", 0.6667, 0.1667, 0.4864], ["N", 0.8333, 0.5, 0.4864], ["N", 0.0, 0.8333, 0.4864], ["N", 1.0, 0.3333, 0.4864], ["Ga", 0.1667, 0.6667, 0.4436], ["Ga", 0.3333, 1.0, 0.4436], ["Ga", 0.1667, 0.1667, 0.4436], ["Ga", 0.3333, 0.5, 0.4436], ["Ga", 0.5, 0.8333, 0.4436], ["Ga", 0.5, 0.3333, 0.4436], ["Ga", 0.6667, 0.6667, 0.4436], ["Ga", 0.8333, 1.0, 0.4436], ["Ga", 0.6667, 0.1667, 0.4436], ["Ga", 0.8333, 0.5, 0.4436], ["Ga", 0.0, 0.8333, 0.4436], ["Ga", 1.0, 0.3333, 0.4436], ["N", 0.0, 0.5, 0.4295], ["N", 0.1667, 0.8333, 0.4295], ["N", 0.0, 0.0, 0.4295], ["N", 0.1667, 0.3333, 0.4295], ["N", 0.3333, 0.6667, 0.4295], ["N", 0.3333, 0.1667, 0.4295], ["N", 0.5, 0.5, 0.4295], ["N", 0.6667, 0.8333, 0.4295], ["N", 0.5, 0.0, 0.4295], ["N", 0.6667, 0.3333, 0.4295], ["N", 0.8333, 0.6667, 0.4295], ["N", 0.8333, 0.1667, 0.4295], ["Ga", 0.0, 0.5, 0.3867], ["Ga", 0.1667, 0.8333, 0.3867], ["Ga", 0.0, 0.0, 0.3867], ["Ga", 0.1667, 0.3333, 0.3867], ["Ga", 0.3333, 0.6667, 0.3867], ["Ga", 0.3333, 0.1667, 0.3867], ["Ga", 0.5, 0.5, 0.3867], ["Ga", 0.6667, 0.8333, 0.3867], ["Ga", 0.5, 0.0, 0.3867], ["Ga", 0.6667, 0.3333, 0.3867], ["Ga", 0.8333, 0.6667, 0.3867], ["Ga", 0.8333, 0.1667, 0.3867], ["N", 0.1667, 0.6667, 0.3727], ["N", 0.3333, 1.0, 0.3727], ["N", 0.1667, 0.1667, 0.3727], ["N", 0.3333, 0.5, 0.3727], ["N", 0.5, 0.8333, 0.3727], ["N", 0.5, 0.3333, 0.3727], ["N", 0.6667, 0.6667, 0.3727], ["N", 0.8333, 1.0, 0.3727], ["N", 0.6667, 0.1667, 0.3727], ["N", 0.8333, 0.5, 0.3727], ["N", 0.0, 0.8333, 0.3727], ["N", 1.0, 0.3333, 0.3727], ["H", 0.3333, 1.0, 0.3504], ["H", 0.1667, 0.1667, 0.3504], ["H", 0.3333, 0.5, 0.3504], ["H", 0.5, 0.8333, 0.3504], ["H", 0.6667, 0.6667, 0.3504], ["H", 0.6667, 0.1667, 0.3504], ["H", 0.8333, 0.5, 0.3504], ["H", 0.0, 0.8333, 0.3504], ["H", 1.0, 0.3333, 0.3504], ["Ga", 0.9957, 0.4961, 0.0016], ["Ga", 0.1569, 0.8227, 0.9974], ["Ga", 0.9973, 0.9966, 0.0029], ["Ga", 0.1621, 0.3298, 0.0032], ["Ga", 0.3247, 0.6569, 0.9986], ["Ga", 0.3313, 0.1656, 0.0015], ["Ga", 0.4991, 0.5108, 0.0011], ["Ga", 0.6504, 0.8135, 0.9953], ["Ga", 0.4905, 0.9907, 0.0], ["Ga", 0.6586, 0.3386, 0.9967], ["Ga", 0.8317, 0.6677, 0.9981], ["Ga", 0.8266, 0.1599, 0.007], ["N", 0.1629, 0.663, 0.0145], ["N", 0.3261, 0.9935, 0.013], ["N", 0.1637, 0.1637, 0.0153], ["N", 0.3262, 0.4959, 0.0154], ["N", 0.4942, 0.8264, 0.0124], ["N", 0.4956, 0.337, 0.0136], ["N", 0.6716, 0.669, 0.0156], ["N", 0.8251, 0.9918, 0.014], ["N", 0.6591, 0.1661, 0.0113], ["N", 0.8272, 0.4968, 0.0128], ["N", 0.9988, 0.8304, 0.0142], ["N", 0.9931, 0.3277, 0.0154], ["Ga", 0.1673, 0.6672, 0.0567], ["Ga", 0.3312, 0.9979, 0.0564], ["Ga", 0.1667, 0.1663, 0.0577], ["Ga", 0.3334, 0.5006, 0.0575], ["Ga", 0.5, 0.8315, 0.0558], ["Ga", 0.5, 0.3348, 0.0566], ["Ga", 0.6684, 0.668, 0.0571], ["Ga", 0.8316, 0.9965, 0.0573], ["Ga", 0.6639, 0.1673, 0.0569], ["Ga", 0.832, 0.5002, 0.056], ["Ga", 0.0001, 0.8315, 0.0567], ["Ga", 0.0005, 0.3343, 0.0583], ["N", 0.0, 0.5, 0.0709], ["N", 0.1667, 0.8333, 0.0709], ["N", 0.0, 0.0, 0.0709], ["N", 0.1667, 0.3333, 0.0709], ["N", 0.3333, 0.6667, 0.0709], ["N", 0.3333, 0.1667, 0.0709], ["N", 0.5, 0.5, 0.0709], ["N", 0.6667, 0.8333, 0.0709], ["N", 0.5, 0.0, 0.0709], ["N", 0.6667, 0.3333, 0.0709], ["N", 0.8333, 0.6667, 0.0709], ["N", 0.8333, 0.1667, 0.0709], ["Ga", 0.0, 0.5, 0.1137], ["Ga", 0.1667, 0.8333, 0.1137], ["Ga", 0.0, 0.0, 0.1137], ["Ga", 0.1667, 0.3333, 0.1137], ["Ga", 0.3333, 0.6667, 0.1137], ["Ga", 0.3333, 0.1667, 0.1137], ["Ga", 0.5, 0.5, 0.1137], ["Ga", 0.6667, 0.8333, 0.1137], ["Ga", 0.5, 0.0, 0.1137], ["Ga", 0.6667, 0.3333, 0.1137], ["Ga", 0.8333, 0.6667, 0.1137], ["Ga", 0.8333, 0.1667, 0.1137], ["N", 0.1667, 0.6667, 0.1277], ["N", 0.3333, 1.0, 0.1277], ["N", 0.1667, 0.1667, 0.1277], ["N", 0.3333, 0.5, 0.1277], ["N", 0.5, 0.8333, 0.1277], ["N", 0.5, 0.3333, 0.1277], ["N", 0.6667, 0.6667, 0.1277], ["N", 0.8333, 1.0, 0.1277], ["N", 0.6667, 0.1667, 0.1277], ["N", 0.8333, 0.5, 0.1277], ["N", 0.0, 0.8333, 0.1277], ["N", 1.0, 0.3333, 0.1277], ["Ga", 0.1667, 0.6667, 0.1705], ["Ga", 0.3333, 1.0, 0.1705], ["Ga", 0.1667, 0.1667, 0.1705], ["Ga", 0.3333, 0.5, 0.1705], ["Ga", 0.5, 0.8333, 0.1705], ["Ga", 0.5, 0.3333, 0.1705], ["Ga", 0.6667, 0.6667, 0.1705], ["Ga", 0.8333, 1.0, 0.1705], ["Ga", 0.6667, 0.1667, 0.1705], ["Ga", 0.8333, 0.5, 0.1705], ["Ga", 0.0, 0.8333, 0.1705], ["Ga", 1.0, 0.3333, 0.1705], ["N", 0.0, 0.5, 0.1845], ["N", 0.1667, 0.8333, 0.1845], ["N", 0.0, 0.0, 0.1845], ["N", 0.1667, 0.3333, 0.1845], ["N", 0.3333, 0.6667, 0.1845], ["N", 0.3333, 0.1667, 0.1845], ["N", 0.5, 0.5, 0.1845], ["N", 0.6667, 0.8333, 0.1845], ["N", 0.5, 0.0, 0.1845], ["N", 0.6667, 0.3333, 0.1845], ["N", 0.8333, 0.6667, 0.1845], ["N", 0.8333, 0.1667, 0.1845], ["Ga", 0.0, 0.5, 0.2274], ["Ga", 0.1667, 0.8333, 0.2274], ["Ga", 0.0, 0.0, 0.2274], ["Ga", 0.1667, 0.3333, 0.2274], ["Ga", 0.3333, 0.6667, 0.2274], ["Ga", 0.3333, 0.1667, 0.2274], ["Ga", 0.5, 0.5, 0.2274], ["Ga", 0.6667, 0.8333, 0.2274], ["Ga", 0.5, 0.0, 0.2274], ["Ga", 0.6667, 0.3333, 0.2274], ["Ga", 0.8333, 0.6667, 0.2274], ["Ga", 0.8333, 0.1667, 0.2274], ["N", 0.1667, 0.6667, 0.2414], ["N", 0.3333, 1.0, 0.2414], ["N", 0.1667, 0.1667, 0.2414], ["N", 0.3333, 0.5, 0.2414], ["N", 0.5, 0.8333, 0.2414], ["N", 0.5, 0.3333, 0.2414], ["N", 0.6667, 0.6667, 0.2414], ["N", 0.8333, 1.0, 0.2414], ["N", 0.6667, 0.1667, 0.2414], ["N", 0.8333, 0.5, 0.2414], ["N", 0.0, 0.8333, 0.2414], ["N", 1.0, 0.3333, 0.2414], ["H", 0.3333, 1.0, 0.2637], ["H", 0.1667, 0.1667, 0.2637], ["H", 0.3333, 0.5, 0.2637], ["H", 0.5, 0.8333, 0.2637], ["H", 0.6667, 0.6667, 0.2637], ["H", 0.6667, 0.1667, 0.2637], ["H", 0.8333, 0.5, 0.2637], ["H", 0.0, 0.8333, 0.2637], ["H", 1.0, 0.3333, 0.2637], ["N", 0.1058, 0.4719, 0.8124], ["O", 0.5505, 0.7185, 0.7001], ["Al", 0.5235, 0.8493, 0.6711], ["O", 0.1845, 0.5093, 0.7508], ["Al", 0.8536, 0.8604, 0.9454], ["Al", 0.9898, 0.6136, 0.939], ["Sc", 0.4663, 0.1328, 0.9354], ["O", 0.4152, 0.3844, 0.8746], ["O", 0.235, 0.9593, 0.7658], ["O", 0.8503, 0.1531, 0.6543], ["Al", 0.695, 0.8769, 0.7206], ["Al", 0.151, 0.4039, 0.7817], ["N", 0.6799, 0.5025, 0.7714], ["Al", 0.4516, 0.6277, 0.9341], ["Sc", 0.4588, 0.1443, 0.6802], ["O", 0.2892, 0.6272, 0.9586], ["Al", 0.4824, 0.4375, 0.7826], ["Sc", 0.6094, 0.2801, 0.7628], ["O", 0.6648, 0.125, 0.9215], ["Al", 0.1631, 0.1684, 0.9499], ["O", 0.0313, 0.0024, 0.8595], ["Sc", 0.954, 0.3258, 0.6795], ["Al", 0.8472, 0.5251, 0.7839], ["N", 0.8325, 0.4949, 0.9144], ["Sc", 0.0327, 0.5431, 0.7358], ["Sc", 0.3003, 0.3356, 0.8334], ["O", 0.2243, 0.3491, 0.6518], ["N", 0.3513, 0.6767, 0.6573], ["O", 0.0224, 0.3543, 0.9128], ["Al", 0.1461, 0.8042, 0.7884], ["Al", 0.7956, 0.9068, 0.7762], ["O", 0.0115, 0.0082, 0.9617], ["O", 0.624, 0.7232, 0.8696], ["O", 0.4059, 0.2632, 0.7622], ["O", 0.7165, 0.9028, 0.9569], ["O", 0.3155, 0.1615, 0.961], ["O", 0.4769, 0.5108, 0.7462], ["Sc", 0.8205, 0.3068, 0.9022], ["Al", 0.1385, 0.4601, 0.942], ["O", 0.2943, 0.4837, 0.9175], ["O", 0.6901, 0.9634, 0.7921], ["O", 0.5808, 0.5577, 0.9184], ["Al", 0.1321, 0.4898, 0.8835], ["O", 0.871, 0.4259, 0.7044], ["Al", 0.3665, 0.5131, 0.6669], ["O", 0.5958, 0.2322, 0.8082], ["O", 0.0733, 0.8678, 0.7064], ["O", 0.1506, 0.3154, 0.9626], ["O", 0.0472, 0.4998, 0.6537], ["O", 0.8145, 0.8845, 0.694], ["O", 0.179, 0.365, 0.8649], ["O", 0.5599, 0.3178, 0.7141], ["O", 0.6595, 0.8383, 0.6513], ["O", 0.8453, 0.7173, 0.6551], ["O", 0.1311, 0.7766, 0.9575], ["Sc", 0.4855, 0.8531, 0.7977], ["Al", 0.0175, 0.8478, 0.6707], ["Al", 0.5716, 0.5461, 0.8794], ["O", 0.0798, 0.8315, 0.8201], ["Sc", 0.8412, 0.8323, 0.8707], ["O", 0.0085, 0.6575, 0.7684], ["Al", 0.2096, 0.9973, 0.7257], ["O", 0.3066, 0.4048, 0.792], ["Al", 0.938, 0.3906, 0.8285], ["O", 0.3342, 0.1715, 0.653], ["O", 0.965, 0.4378, 0.8663], ["O", 0.675, 0.2733, 0.8626], ["O", 0.6049, 0.9622, 0.7041], ["O", 0.8351, 0.3724, 0.7662], ["Al", 0.1818, 0.6651, 0.6687], ["O", 0.8308, 0.0251, 0.7445], ["O", 0.5038, 0.4058, 0.8204], ["Al", 0.2631, 0.3411, 0.8949], ["O", 0.3398, 0.44, 0.702], ["N", 0.0278, 0.1985, 0.698], ["O", 0.657, 0.3297, 0.66], ["O", 0.713, 0.5893, 0.7036], ["Al", 0.2514, 0.6326, 0.8249], ["Sc", 0.1149, 0.9712, 0.8958], ["Al", 0.0579, 0.9741, 0.8229], ["O", 0.1865, 0.641, 0.7064], ["Al", 0.1886, 0.1903, 0.6735], ["O", 0.5222, 0.6291, 0.9695], ["N", 0.4807, 0.7944, 0.915], ["O", 0.2096, 0.1369, 0.813], ["Sc", 0.3621, 0.616, 0.7282], ["N", 0.8334, 0.6838, 0.9567], ["O", 0.3076, 0.9844, 0.9118], ["Al", 0.6476, 0.385, 0.8346], ["O", 0.9133, 0.9278, 0.8018], ["O", 0.1265, 0.0908, 0.7481], ["O", 0.1283, 0.6187, 0.9137], ["Sc", 0.8026, 0.1677, 0.7762], ["O", 0.534, 0.5494, 0.6539], ["O", 0.2881, 0.1751, 0.7048], ["Al", 0.9053, 0.0441, 0.6745], ["O", 0.8937, 0.9131, 0.9094], ["Al", 0.4945, 0.9655, 0.7322], ["Al", 0.246, 0.1216, 0.7764], ["Sc", 0.2928, 0.7959, 0.9293], ["O", 0.4484, 0.8062, 0.7506], ["O", 0.4746, 0.9749, 0.9588], ["O", 0.1346, 0.7897, 0.6539], ["Sc", 0.8951, 0.5766, 0.8721], ["O", 0.2614, 0.6485, 0.864], ["O", 0.7094, 0.7714, 0.7504], ["O", 0.1874, 0.1763, 0.9119], ["O", 0.0138, 0.2471, 0.7673], ["Al", 0.7032, 0.5185, 0.9367], ["O", 0.0008, 0.4815, 0.9618], ["O", 0.8398, 0.4839, 0.822], ["Sc", 0.48, 0.7864, 0.8658], ["O", 0.2746, 0.772, 0.8017], ["N", 0.0402, 0.0192, 0.6555], ["O", 0.4361, 0.6903, 0.8225], ["Al", 0.6481, 0.1461, 0.8351], ["O", 0.8228, 0.2121, 0.8212], ["O", 0.9819, 0.7699, 0.8836], ["O", 0.6079, 0.1036, 0.7551], ["O", 0.5438, 0.9656, 0.8416], ["O", 0.7052, 0.5373, 0.8607], ["O", 0.3752, 0.0024, 0.7144], ["Al", 0.6881, 0.707, 0.6749], ["Al", 0.7165, 0.4318, 0.6933], ["Al", 0.4059, 0.3425, 0.7229], ["O", 0.6178, 0.3496, 0.9568], ["Al", 0.0125, 0.1474, 0.7365], ["O", 0.4896, 0.9868, 0.6556], ["Al", 0.6063, 0.9522, 0.9349], ["Al", 0.6658, 0.6017, 0.7408]]}, "structure_after_r2scan": {"lattice_angstrom": [[9.567, 5.524, 0.0], [-9.567, 5.524, 0.0], [0.0, 0.0, 45.69]], "sites_fractional": [["Ga", 0.0072, 0.5005, 0.6136], ["Ga", 0.1685, 0.8313, 0.6135], ["Ga", 0.0102, 0.005, 0.6146], ["Ga", 0.1753, 0.3364, 0.6123], ["Ga", 0.3418, 0.6717, 0.6148], ["Ga", 0.3361, 0.1696, 0.6131], ["Ga", 0.5108, 0.5067, 0.6136], ["Ga", 0.6699, 0.8357, 0.6116], ["Ga", 0.5011, 0.0002, 0.6152], ["Ga", 0.6693, 0.3355, 0.6183], ["Ga", 0.8392, 0.6745, 0.6149], ["Ga", 0.8355, 0.1631, 0.6138], ["N", 0.1725, 0.6672, 0.5996], ["N", 0.335, 0.0003, 0.6005], ["N", 0.172, 0.1701, 0.5986], ["N", 0.3418, 0.5056, 0.5997], ["N", 0.5033, 0.8378, 0.5991], ["N", 0.5072, 0.3371, 0.6009], ["N", 0.6743, 0.6705, 0.599], ["N", 0.8401, 0.001, 0.5996], ["N", 0.6697, 0.17, 0.6019], ["N", 0.837, 0.5023, 0.6028], ["N", 0.0053, 0.836, 0.5997], ["N", 0.0034, 0.3319, 0.6002], ["Ga", 0.1679, 0.667, 0.5572], ["Ga", 0.3335, 0.9997, 0.5576], ["Ga", 0.167, 0.1666, 0.5567], ["Ga", 0.3348, 0.5014, 0.5573], ["Ga", 0.4997, 0.8339, 0.557], ["Ga", 0.5015, 0.3341, 0.5579], ["Ga", 0.6678, 0.667, 0.5569], ["Ga", 0.8348, 0.0004, 0.5572], ["Ga", 0.6667, 0.1674, 0.5584], ["Ga", 0.833, 0.5, 0.5586], ["Ga", 0.0005, 0.8338, 0.5574], ["Ga", 0.0004, 0.3329, 0.5573], ["N", 0.0, 0.5, 0.5432], ["N", 0.1667, 0.8333, 0.5432], ["N", 0.0, 0.0, 0.5432], ["N", 0.1667, 0.3333, 0.5432], ["N", 0.3333, 0.6667, 0.5432], ["N", 0.3333, 0.1667, 0.5432], ["N", 0.5, 0.5, 0.5432], ["N", 0.6667, 0.8333, 0.5432], ["N", 0.5, 0.0, 0.5432], ["N", 0.6667, 0.3333, 0.5432], ["N", 0.8333, 0.6667, 0.5432], ["N", 0.8333, 0.1667, 0.5432], ["Ga", 0.0, 0.5, 0.5004], ["Ga", 0.1667, 0.8333, 0.5004], ["Ga", 0.0, 0.0, 0.5004], ["Ga", 0.1667, 0.3333, 0.5004], ["Ga", 0.3333, 0.6667, 0.5004], ["Ga", 0.3333, 0.1667, 0.5004], ["Ga", 0.5, 0.5, 0.5004], ["Ga", 0.6667, 0.8333, 0.5004], ["Ga", 0.5, 0.0, 0.5004], ["Ga", 0.6667, 0.3333, 0.5004], ["Ga", 0.8333, 0.6667, 0.5004], ["Ga", 0.8333, 0.1667, 0.5004], ["N", 0.1667, 0.6667, 0.4864], ["N", 0.3333, 1.0, 0.4864], ["N", 0.1667, 0.1667, 0.4864], ["N", 0.3333, 0.5, 0.4864], ["N", 0.5, 0.8333, 0.4864], ["N", 0.5, 0.3333, 0.4864], ["N", 0.6667, 0.6667, 0.4864], ["N", 0.8333, 1.0, 0.4864], ["N", 0.6667, 0.1667, 0.4864], ["N", 0.8333, 0.5, 0.4864], ["N", 0.0, 0.8333, 0.4864], ["N", 1.0, 0.3333, 0.4864], ["Ga", 0.1667, 0.6667, 0.4436], ["Ga", 0.3333, 1.0, 0.4436], ["Ga", 0.1667, 0.1667, 0.4436], ["Ga", 0.3333, 0.5, 0.4436], ["Ga", 0.5, 0.8333, 0.4436], ["Ga", 0.5, 0.3333, 0.4436], ["Ga", 0.6667, 0.6667, 0.4436], ["Ga", 0.8333, 1.0, 0.4436], ["Ga", 0.6667, 0.1667, 0.4436], ["Ga", 0.8333, 0.5, 0.4436], ["Ga", 0.0, 0.8333, 0.4436], ["Ga", 1.0, 0.3333, 0.4436], ["N", 0.0, 0.5, 0.4295], ["N", 0.1667, 0.8333, 0.4295], ["N", 0.0, 0.0, 0.4295], ["N", 0.1667, 0.3333, 0.4295], ["N", 0.3333, 0.6667, 0.4295], ["N", 0.3333, 0.1667, 0.4295], ["N", 0.5, 0.5, 0.4295], ["N", 0.6667, 0.8333, 0.4295], ["N", 0.5, 0.0, 0.4295], ["N", 0.6667, 0.3333, 0.4295], ["N", 0.8333, 0.6667, 0.4295], ["N", 0.8333, 0.1667, 0.4295], ["Ga", 0.0, 0.5, 0.3867], ["Ga", 0.1667, 0.8333, 0.3867], ["Ga", 0.0, 0.0, 0.3867], ["Ga", 0.1667, 0.3333, 0.3867], ["Ga", 0.3333, 0.6667, 0.3867], ["Ga", 0.3333, 0.1667, 0.3867], ["Ga", 0.5, 0.5, 0.3867], ["Ga", 0.6667, 0.8333, 0.3867], ["Ga", 0.5, 0.0, 0.3867], ["Ga", 0.6667, 0.3333, 0.3867], ["Ga", 0.8333, 0.6667, 0.3867], ["Ga", 0.8333, 0.1667, 0.3867], ["N", 0.1667, 0.6667, 0.3727], ["N", 0.3333, 1.0, 0.3727], ["N", 0.1667, 0.1667, 0.3727], ["N", 0.3333, 0.5, 0.3727], ["N", 0.5, 0.8333, 0.3727], ["N", 0.5, 0.3333, 0.3727], ["N", 0.6667, 0.6667, 0.3727], ["N", 0.8333, 1.0, 0.3727], ["N", 0.6667, 0.1667, 0.3727], ["N", 0.8333, 0.5, 0.3727], ["N", 0.0, 0.8333, 0.3727], ["N", 1.0, 0.3333, 0.3727], ["H", 0.3333, 1.0, 0.3504], ["H", 0.1667, 0.1667, 0.3504], ["H", 0.3333, 0.5, 0.3504], ["H", 0.5, 0.8333, 0.3504], ["H", 0.6667, 0.6667, 0.3504], ["H", 0.6667, 0.1667, 0.3504], ["H", 0.8333, 0.5, 0.3504], ["H", 0.0, 0.8333, 0.3504], ["H", 1.0, 0.3333, 0.3504], ["Ga", 0.9954, 0.4978, 0.0013], ["Ga", 0.1557, 0.8226, 0.9971], ["Ga", 0.9972, 0.9971, 0.0026], ["Ga", 0.1617, 0.3304, 0.0029], ["Ga", 0.3246, 0.6567, 0.9982], ["Ga", 0.3309, 0.1667, 0.0011], ["Ga", 0.4981, 0.5112, 0.0006], ["Ga", 0.6518, 0.8176, 0.9958], ["Ga", 0.4895, 0.9911, 0.9999], ["Ga", 0.6583, 0.3399, 0.9964], ["Ga", 0.8304, 0.6686, 0.9976], ["Ga", 0.8271, 0.1618, 0.0065], ["N", 0.1631, 0.664, 0.0144], ["N", 0.3253, 0.9944, 0.0129], ["N", 0.1633, 0.1642, 0.0152], ["N", 0.3254, 0.4959, 0.0154], ["N", 0.4937, 0.8272, 0.0125], ["N", 0.4951, 0.3379, 0.0135], ["N", 0.6703, 0.67, 0.0153], ["N", 0.8256, 0.9936, 0.014], ["N", 0.6588, 0.1669, 0.0113], ["N", 0.8269, 0.4982, 0.0128], ["N", 0.9981, 0.8308, 0.0141], ["N", 0.9934, 0.3294, 0.0153], ["Ga", 0.1673, 0.6674, 0.0564], ["Ga", 0.3308, 0.998, 0.0561], ["Ga", 0.1667, 0.1664, 0.0575], ["Ga", 0.3333, 0.5006, 0.0573], ["Ga", 0.4996, 0.8314, 0.0558], ["Ga", 0.4998, 0.335, 0.0563], ["Ga", 0.6683, 0.6679, 0.0568], ["Ga", 0.8318, 0.9968, 0.0571], ["Ga", 0.6637, 0.1675, 0.0566], ["Ga", 0.8318, 0.5004, 0.0558], ["Ga", 0.9999, 0.8315, 0.0564], ["Ga", 0.0005, 0.3345, 0.058], ["N", 0.0, 0.5, 0.0709], ["N", 0.1667, 0.8333, 0.0709], ["N", 0.0, 0.0, 0.0709], ["N", 0.1667, 0.3333, 0.0709], ["N", 0.3333, 0.6667, 0.0709], ["N", 0.3333, 0.1667, 0.0709], ["N", 0.5, 0.5, 0.0709], ["N", 0.6667, 0.8333, 0.0709], ["N", 0.5, 0.0, 0.0709], ["N", 0.6667, 0.3333, 0.0709], ["N", 0.8333, 0.6667, 0.0709], ["N", 0.8333, 0.1667, 0.0709], ["Ga", 0.0, 0.5, 0.1137], ["Ga", 0.1667, 0.8333, 0.1137], ["Ga", 0.0, 0.0, 0.1137], ["Ga", 0.1667, 0.3333, 0.1137], ["Ga", 0.3333, 0.6667, 0.1137], ["Ga", 0.3333, 0.1667, 0.1137], ["Ga", 0.5, 0.5, 0.1137], ["Ga", 0.6667, 0.8333, 0.1137], ["Ga", 0.5, 0.0, 0.1137], ["Ga", 0.6667, 0.3333, 0.1137], ["Ga", 0.8333, 0.6667, 0.1137], ["Ga", 0.8333, 0.1667, 0.1137], ["N", 0.1667, 0.6667, 0.1277], ["N", 0.3333, 1.0, 0.1277], ["N", 0.1667, 0.1667, 0.1277], ["N", 0.3333, 0.5, 0.1277], ["N", 0.5, 0.8333, 0.1277], ["N", 0.5, 0.3333, 0.1277], ["N", 0.6667, 0.6667, 0.1277], ["N", 0.8333, 1.0, 0.1277], ["N", 0.6667, 0.1667, 0.1277], ["N", 0.8333, 0.5, 0.1277], ["N", 0.0, 0.8333, 0.1277], ["N", 1.0, 0.3333, 0.1277], ["Ga", 0.1667, 0.6667, 0.1705], ["Ga", 0.3333, 1.0, 0.1705], ["Ga", 0.1667, 0.1667, 0.1705], ["Ga", 0.3333, 0.5, 0.1705], ["Ga", 0.5, 0.8333, 0.1705], ["Ga", 0.5, 0.3333, 0.1705], ["Ga", 0.6667, 0.6667, 0.1705], ["Ga", 0.8333, 1.0, 0.1705], ["Ga", 0.6667, 0.1667, 0.1705], ["Ga", 0.8333, 0.5, 0.1705], ["Ga", 0.0, 0.8333, 0.1705], ["Ga", 1.0, 0.3333, 0.1705], ["N", 0.0, 0.5, 0.1845], ["N", 0.1667, 0.8333, 0.1845], ["N", 0.0, 0.0, 0.1845], ["N", 0.1667, 0.3333, 0.1845], ["N", 0.3333, 0.6667, 0.1845], ["N", 0.3333, 0.1667, 0.1845], ["N", 0.5, 0.5, 0.1845], ["N", 0.6667, 0.8333, 0.1845], ["N", 0.5, 0.0, 0.1845], ["N", 0.6667, 0.3333, 0.1845], ["N", 0.8333, 0.6667, 0.1845], ["N", 0.8333, 0.1667, 0.1845], ["Ga", 0.0, 0.5, 0.2274], ["Ga", 0.1667, 0.8333, 0.2274], ["Ga", 0.0, 0.0, 0.2274], ["Ga", 0.1667, 0.3333, 0.2274], ["Ga", 0.3333, 0.6667, 0.2274], ["Ga", 0.3333, 0.1667, 0.2274], ["Ga", 0.5, 0.5, 0.2274], ["Ga", 0.6667, 0.8333, 0.2274], ["Ga", 0.5, 0.0, 0.2274], ["Ga", 0.6667, 0.3333, 0.2274], ["Ga", 0.8333, 0.6667, 0.2274], ["Ga", 0.8333, 0.1667, 0.2274], ["N", 0.1667, 0.6667, 0.2414], ["N", 0.3333, 1.0, 0.2414], ["N", 0.1667, 0.1667, 0.2414], ["N", 0.3333, 0.5, 0.2414], ["N", 0.5, 0.8333, 0.2414], ["N", 0.5, 0.3333, 0.2414], ["N", 0.6667, 0.6667, 0.2414], ["N", 0.8333, 1.0, 0.2414], ["N", 0.6667, 0.1667, 0.2414], ["N", 0.8333, 0.5, 0.2414], ["N", 0.0, 0.8333, 0.2414], ["N", 1.0, 0.3333, 0.2414], ["H", 0.3333, 1.0, 0.2637], ["H", 0.1667, 0.1667, 0.2637], ["H", 0.3333, 0.5, 0.2637], ["H", 0.5, 0.8333, 0.2637], ["H", 0.6667, 0.6667, 0.2637], ["H", 0.6667, 0.1667, 0.2637], ["H", 0.8333, 0.5, 0.2637], ["H", 0.0, 0.8333, 0.2637], ["H", 1.0, 0.3333, 0.2637], ["N", 0.0997, 0.4619, 0.8131], ["O", 0.5451, 0.7121, 0.7], ["Al", 0.5188, 0.8447, 0.6713], ["O", 0.1779, 0.5054, 0.7512], ["Al", 0.8499, 0.8614, 0.9451], ["Al", 0.9839, 0.6116, 0.9386], ["Sc", 0.4613, 0.1282, 0.9348], ["O", 0.408, 0.3857, 0.8739], ["O", 0.2317, 0.955, 0.7658], ["O", 0.85, 0.1516, 0.6543], ["Al", 0.6887, 0.8698, 0.721], ["Al", 0.1437, 0.3983, 0.7816], ["N", 0.6732, 0.4956, 0.7716], ["Al", 0.449, 0.6239, 0.9334], ["Sc", 0.454, 0.1395, 0.6802], ["O", 0.2832, 0.6251, 0.9587], ["Al", 0.4761, 0.4317, 0.7825], ["Sc", 0.6032, 0.2738, 0.7631], ["O", 0.6555, 0.1219, 0.9214], ["Al", 0.1602, 0.1675, 0.9494], ["O", 0.028, 0.0025, 0.8596], ["Sc", 0.9537, 0.323, 0.6798], ["Al", 0.8412, 0.5194, 0.784], ["N", 0.8263, 0.4939, 0.914], ["Sc", 0.0253, 0.537, 0.7362], ["Sc", 0.2903, 0.3356, 0.8327], ["O", 0.2185, 0.3462, 0.6521], ["N", 0.3471, 0.6733, 0.6573], ["O", 0.0151, 0.3524, 0.9131], ["Al", 0.1417, 0.8004, 0.7885], ["Al", 0.7887, 0.8984, 0.7767], ["O", 0.009, 0.0075, 0.9615], ["O", 0.6195, 0.7221, 0.8691], ["O", 0.3999, 0.2579, 0.762], ["O", 0.7129, 0.9035, 0.9571], ["O", 0.3131, 0.1615, 0.9607], ["O", 0.4718, 0.5047, 0.7459], ["Sc", 0.8139, 0.3054, 0.9019], ["Al", 0.1336, 0.4589, 0.9418], ["O", 0.2888, 0.4816, 0.9174], ["O", 0.6832, 0.9564, 0.7921], ["O", 0.575, 0.5561, 0.9177], ["Al", 0.1236, 0.4858, 0.8834], ["O", 0.8663, 0.4201, 0.7042], ["Al", 0.3627, 0.5098, 0.6672], ["O", 0.5882, 0.2268, 0.8082], ["O", 0.0689, 0.8612, 0.7065], ["O", 0.1466, 0.3136, 0.9625], ["O", 0.0427, 0.4965, 0.6535], ["O", 0.809, 0.8795, 0.6942], ["O", 0.1692, 0.3611, 0.8654], ["O", 0.5547, 0.3115, 0.7138], ["O", 0.6543, 0.8335, 0.6513], ["O", 0.8413, 0.7141, 0.6551], ["O", 0.1266, 0.7745, 0.9574], ["Sc", 0.4789, 0.8463, 0.7976], ["Al", 0.013, 0.8438, 0.6709], ["Al", 0.5659, 0.5448, 0.8787], ["O", 0.0822, 0.8333, 0.8204], ["Sc", 0.8356, 0.834, 0.8703], ["O", 0.0026, 0.6532, 0.7688], ["Al", 0.205, 0.9918, 0.7257], ["O", 0.3011, 0.4018, 0.7911], ["Al", 0.9308, 0.384, 0.8288], ["O", 0.3315, 0.1705, 0.6531], ["O", 0.9567, 0.434, 0.8664], ["O", 0.6655, 0.268, 0.8628], ["O", 0.5997, 0.9559, 0.7042], ["O", 0.8301, 0.3676, 0.7662], ["Al", 0.1766, 0.6606, 0.6687], ["O", 0.8248, 0.0175, 0.7449], ["O", 0.494, 0.3983, 0.8202], ["Al", 0.2569, 0.3391, 0.8947], ["O", 0.3343, 0.433, 0.7019], ["N", 0.0236, 0.1936, 0.6984], ["O", 0.6535, 0.3259, 0.6597], ["O", 0.7076, 0.583, 0.7036], ["Al", 0.2436, 0.6253, 0.8249], ["Sc", 0.1088, 0.9677, 0.8954], ["Al", 0.0525, 0.9708, 0.823], ["O", 0.1782, 0.6294, 0.7061], ["Al", 0.1846, 0.1876, 0.6739], ["O", 0.5157, 0.624, 0.9689], ["N", 0.4765, 0.7916, 0.9149], ["O", 0.2001, 0.1344, 0.8124], ["Sc", 0.356, 0.6089, 0.7286], ["N", 0.8299, 0.6844, 0.9561], ["O", 0.3028, 0.9812, 0.912], ["Al", 0.6386, 0.3791, 0.8343], ["O", 0.9012, 0.9148, 0.8033], ["O", 0.1206, 0.0839, 0.7481], ["O", 0.1225, 0.6164, 0.9137], ["Sc", 0.7968, 0.1613, 0.7766], ["O", 0.5297, 0.5457, 0.6539], ["O", 0.2831, 0.1689, 0.7049], ["Al", 0.9012, 0.0398, 0.6749], ["O", 0.8892, 0.9151, 0.9092], ["Al", 0.49, 0.9605, 0.7322], ["Al", 0.2405, 0.1168, 0.7763], ["Sc", 0.2879, 0.7915, 0.9292], ["O", 0.4449, 0.8011, 0.7504], ["O", 0.4697, 0.9714, 0.9589], ["O", 0.1308, 0.7864, 0.6538], ["Sc", 0.8877, 0.5743, 0.8711], ["O", 0.2529, 0.6445, 0.8639], ["O", 0.7027, 0.7639, 0.7508], ["O", 0.1837, 0.1742, 0.9116], ["O", 0.0074, 0.2411, 0.7673], ["Al", 0.6981, 0.5183, 0.9363], ["O", 0.9958, 0.4806, 0.9617], ["O", 0.8326, 0.4777, 0.822], ["Sc", 0.4721, 0.7816, 0.8652], ["O", 0.267, 0.7622, 0.801], ["N", 0.0368, 0.0159, 0.6558], ["O", 0.4286, 0.683, 0.8227], ["Al", 0.6391, 0.1411, 0.8352], ["O", 0.8141, 0.2059, 0.8216], ["O", 0.9716, 0.7678, 0.8832], ["O", 0.6033, 0.0982, 0.7552], ["O", 0.534, 0.9597, 0.8411], ["O", 0.6963, 0.5318, 0.8601], ["O", 0.3705, 0.9969, 0.7144], ["Al", 0.6835, 0.7025, 0.6751], ["Al", 0.7116, 0.4257, 0.6933], ["Al", 0.4008, 0.3362, 0.7229], ["O", 0.6155, 0.3507, 0.9569], ["Al", 0.0059, 0.1401, 0.7368], ["O", 0.487, 0.9841, 0.6557], ["Al", 0.6005, 0.9498, 0.9349], ["Al", 0.6602, 0.5949, 0.7409]]}, "definitions": "The barrier for holes is the channel's valence edge less the insulator's, and that for electrons is the insulator's conduction edge less the channel's. By our own rule, the glass's valence edge passes over one filled level for every 20 anions, which in oxides usually puts it 0.2 to 0.7 eV under the highest, and with nitrogen can put it further. Its conduction edge passes over up to as many empty levels that are spread over fewer than ten atoms.", "run_times": ["r²SCAN and HSE06 on the channel's crystal (4 atoms): 11 s on 16 vCPUs (Intel Xeon).", "melt, quench and vibrations of the glass with PET-MAD, 6 runs (119 atoms): 2,479 to 2,746 s each on 4 vCPUs (AMD EPYC).", "r²SCAN relaxation of the glass in the DFT code, 6 runs (119 atoms): 122 to 340 s each on 16 vCPUs (AMD EPYC, Intel Xeon).", "levels of the glass in the DFT code, once with HSE06 and twice with dielectric-dependent PBE0, 6 runs (119 atoms): 233 to 469 s each on 16 vCPUs (AMD EPYC, Intel Xeon).", "melt and quench of the insulator on the channel with PET-MAD, 10 runs (298 atoms): 1,016 to 2,719 s each on 16 vCPUs (AMD EPYC, Intel Xeon).", "r²SCAN relaxation of the stack in the DFT code, 10 runs (388 atoms): 263 to 767 s each on 16 vCPUs (AMD EPYC, Intel Xeon)."]}